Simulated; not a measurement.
{"formula": "Li4TaNb3O12", "space_group": "R3", "property": "second-order optical susceptibility", "method": {"name": "r²SCAN perturbation theory to third order, for the electrons at low frequency with the ions held", "program": "The DFT code, with our own scripts for the figures over directions", "known_error": "In our tests on 17 crystals with gaps over 1.5 eV in r²SCAN, a main entry was typically 15% from the one measured with infrared light and at worst 3 times it, in NaNO₂, and small entries were far rougher."}, "notes": ["The response has local fields but no excitons, and keeps r²SCAN's own gap, which is about 4.0 eV on its k-mesh, though a mesh can miss the band edges.", "d is half of χ⁽²⁾, in Voigt's notation with x along a and z along c. Symmetry, and Kleinman's at low frequency, gives the entries that aren't listed, and all change sign in the inverted crystal.", "A powder's d is Kurtz and Perry's root mean square over orientations, which ignores phase matching. The largest d is a size, without its sign.", "Miller's ratio is the powder's d over the cube of the mean linear susceptibility.", "The values leave out spin–orbit coupling.", "The remaining notes are on the crystal's structure and ground state.", "In a wide-gap oxide of Ti, V, Nb, Ta, Mo or W, the gap in r²SCAN is typically 0 to 15% below the measured edge of absorption, by our tests."], "structure": {"cell": {"a": 5.137, "c": 27.725}, "sites": [["Li", "3a", 0, 0, 0], ["Li", "3a", 0, 0, 0.248], ["Li", "3a", 0, 0, 0.4984], ["Li", "3a", 0, 0, 0.7486], ["Ta", "3a", 0, 0, 0.3573], ["Nb", "3a", 0, 0, 0.1076], ["Nb", "3a", 0, 0, 0.6077], ["Nb", "3a", 0, 0, 0.8577], ["O", "9b", 0.0099, 0.3783, 0.4732], ["O", "9b", 0.0105, 0.6318, 0.723], ["O", "9b", 0.0101, 0.6316, 0.2232], ["O", "9b", 0.0108, 0.3799, 0.9732]], "relaxed_in": "r²SCAN", "starting_structure": "an ordered model of a disordered alloy, made by putting other elements into a structure from the Materials Project or the Crystallography Open Database and relaxing it with the learned potential PET-OMat"}, "values": {"powder_d_pm_per_V": 11.9, "largest_d_with_pump_and_harmonic_polarised_alike_pm_per_V": 21.2, "light_polarised_for_that_d": "along c", "d_pm_per_V": {"d33": -21.2, "d31": -5.6, "d22": 0.43, "d11": -0.22}, "refractive_indices_for_light_polarised": {"across c": 2.217, "along c": 2.179}, "miller_ratio_pm_per_V": 0.207}, "ground_state": {"method": "r²SCAN", "program": "dft", "energy_above_hull_meV_per_atom": 1, "magnetic_order": "none"}, "run_times": {"this_property": ["r²SCAN DFPT Raman tensors and χ⁽²⁾ with their ground state (20 atoms, 3×3×3 k-mesh, 6×6×6 k-mesh for the density and further k-points of its own for the field's response): 68 s on 16 vCPUs (AMD EPYC)."]}}